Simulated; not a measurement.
{"formula": "CaY2Po4", "space_group": "P2/m", "property": "refractive index and optical absorption", "method": {"name": "r²SCAN+rVV10 by independent particles, moved to HSE06's gap, without excitons, local fields, phonons or spin–orbit coupling", "program": "dft", "known_error": "In our test on PbTe, whose gap spin–orbit coupling nearly closes, this method falsely made it a solar cell of 28% efficiency."}, "notes": ["If p, d or f levels of Po form a band edge, spin–orbit coupling mixes them, which can brighten a weak or forbidden transition, though not one that parity forbids, and can shrink the spread between polarisations.", "The onsets share the error of HSE06's gap. We have no test against measurement on compounds of Po or At, and in our tests on 56 of Tl, Pb or Bi, HSE06 without spin–orbit coupling missed the measured gap by 0.5 eV on average, and was usually too wide.", "The remaining notes are on the crystal's structure and ground state.", "Nearly all the compounds of Po from which the hull is built are copies of like elements' compounds, so a missing competing phase is likelier than usual.", "Without spin–orbit coupling, the gap in r²SCAN+rVV10 of a compound of Pb, Bi or Po can be far wider than the real one, as it is in PbTe and Bi₂Te₃.", "With spin–orbit coupling a gap in r²SCAN+rVV10 is usually too narrow, so it needn't be nearer the real one than the gap without."], "caution": "Some of these results are doubtful; see the notes after them.", "values": {"refractive_index_at_long_wavelengths": 2.93, "electronic_permittivity": 8.6, "refractive_index_at_589_nm": 3.68, "refractive_index_at_589_nm_by_polarisation": {"at 29° from c": 3.34, "along b": 3.71, "at 11° from a": 3.96}, "birefringence_at_long_wavelengths": 0.18, "birefringence_at_589_nm": 0.622, "abbe_number": null, "onset_of_direct_absorption_at_1_per_μm_eV": 2.24, "onset_above_band_gap_eV": 1.29, "onset_of_direct_absorption_at_10_per_μm_eV": 2.35, "direct_absorption_at_589_nm_per_μm": 0.18, "efficiency_of_an_ideal_solar_cell_0.5_μm_thick_by_direct_absorption_percent": 7.6}, "structure": {"cell": {"a": 7.663, "b": 4.473, "c": 7.813, "beta": 108.04}, "sites": [["Ca", "1a", 0, 0, 0], ["Y", "1f", 0, 0.5, 0.5], ["Y", "1g", 0.5, 0, 0.5], ["Po", "2m", 0.2513, 0, 0.7457], ["Po", "2n", 0.2622, 0.5, 0.2487]], "relaxed_in": "r²SCAN+rVV10", "starting_structure": "a guess, made by putting other elements into another crystal's structure, with its cell estimated from like compounds, by learned potentials and a fit to DFT's volumes"}, "ground_state": {"method": "r²SCAN+rVV10", "program": "dft", "energy_above_hull_meV_per_atom": 14, "magnetic_order": "none"}, "notes_on_the_results": {"notes": ["Spin–orbit coupling takes much of HSE06's gap, so this spectrum, which lacks it, may be far from the real one.", "Every transition is moved up by 0.28 eV, which makes the least direct gap 0.95 eV, as in HSE06. That is also its band gap.", "The transition across r²SCAN+rVV10's least direct gap, at Γ, is weak: its Kane energy 2|p|²/m is 0.03 eV, as a mean over polarisations. That is summed over the 2 transitions within about 0.03 eV of the lowest. The first transition at that point whose mean Kane energy is 1 eV or more lies 1.26 eV higher.", "Direct absorption that is under 1 per μm, but can still matter in a thick piece, begins at the least direct gap of 0.95 eV.", "Some polarisation reaches 1 per μm at 2.21 eV, and at 2.33 eV all of them do, a spread of 0.12 eV. The first polarisation lies at 9° from a and the last at 36° from c, 81° apart.", "Up to 8 eV, the mean ε₂, smoothed by 0.1 eV, has peaks of 15 at 2.7 eV and 12 at 5.2 eV.", "Light of 589 nm lies above the direct gap, so the index there is the real part of a complex one, which we haven't tested and which can change fast with the wavelength. The mean index rises by 1.0426 from 656 to 486 nm, for an Abbe number of 2.6, which doesn't count, since the crystal absorbs at or near those wavelengths.", "Sunlight (AM1.5G) offers 51.0 mA/cm² above the band gap of 0.95 eV, of which a film 500 nm thick on a mirror, with no reflection at its front, absorbs 13.1. With only the radiative loss of a perfect absorber with that gap, a film's efficiency would be 7.6%.", "Spin–orbit coupling, which is left out, narrows the least direct gap by 0.88 eV, and may move the onsets by as much. The absorption at 589 nm could then be much stronger. A solar cell's efficiency could be far from this one.", "Spin–orbit coupling may invert these bands, which would make this spectrum's edge false."]}, "run_times": {"this_property": ["HSE06 single point with band energies (7 atoms, 54 k-points, bands at 2 k-points): 25 s on 16 vCPUs (AMD EPYC).", "r²SCAN+rVV10 single point with independent-particle optics, 2 runs (7 atoms, 120 k-points): 55 s (1 k-point for the optics, 28 empty bands) and 21 min (59 empty bands, k·p interpolation between the k-points) on 4 vCPUs (Intel Xeon).", "Together these used 94 vCPU-minutes."]}}